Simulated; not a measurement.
{"formula": "Bi2Te2Se", "space_group": "R-3m", "property": "point defect", "of": {"defect": "Eu on Bi's site"}, "method": {"name": "HSE06 supercell at one k-point, with the atoms held where r²SCAN+rVV10 left them after a search in PBEsol, and corrected for its size", "program": "VASP 6.6.1, with our DFT code for the band gap and the permittivities, and pydefect 0.10.1 for the correction", "known_error": "Levels of a 4f shell weren't checked against measurement, but in r²SCAN Eu's lay 1.1 and 2.9 eV nearer the valence band, in two crystals, than an empirical model of spectra puts them."}, "notes": ["Charges from 0 to −2 were calculated, in a supercell of 50 atoms whose images lie 11.4 Å apart. There, at one mean-value k-point, away from Γ, VASP relaxed eight defect structures with PBEsol, and then, with r²SCAN+rVV10, the best at each charge that the defect held. A relaxation stops, often at its first step in the second functional, once it is predicted to gain under 4 meV more in the first or 8 meV in the second, and that gain is counted. One that runs out of steps may have up to 50 meV left. The size correction (after Kumagai and Oba) uses a static permittivity of 18 to 83 by axis.", "Each charge's spin was set by Hund's rule. An electron that might trap itself beside it wasn't sought.", "The remaining notes are on the crystal's structure and ground state.", "The ground state's two gaps alone don't show whether spin–orbit coupling has inverted the bands.", "Without spin–orbit coupling, the gap in r²SCAN+rVV10 of a compound of Pb, Bi or Po can be far wider than the real one, as it is in PbTe and Bi₂Te₃.", "With spin–orbit coupling a gap in r²SCAN+rVV10 is usually too narrow, unless the bands are inverted, so it needn't be nearer the real one than the gap without."], "caution": "Some of these results are doubtful; see the notes after them.", "values": {"stable_charges": null, "transition_levels": null}, "structure": {"cell": {"a": 4.303, "c": 30.935}, "sites": [["Bi", "6c", 0, 0, 0.3931], ["Te", "6c", 0, 0, 0.2168], ["Se", "3a", 0, 0, 0]], "relaxed_in": "r²SCAN+rVV10", "starting_structure": "a calculated one from the Materials Project"}, "ground_state": {"method": "r²SCAN+rVV10", "program": "our DFT code", "energy_above_hull_meV_per_atom": 0, "magnetic_order": "none"}, "notes_on_the_results": {"notes": ["VASP then ran HSE06 on two of the defect's structures and on the perfect cell, with the atoms held. Those are the states that were stable in r²SCAN or might become so, and the hybrid hasn't tested any other charge. The valence-band top is the perfect cell's highest level, moved by r²SCAN's step from its k-point to the true top, and the gap of 0.7 eV is HSE06's by our DFT code. These values leave out spin–orbit coupling, which narrows the ground state's gap by 0.31 eV.", "Its levels in HSE06 aren't settled, since not every run finished soundly.", "Counting from the valence-band top, the study from r²SCAN+rVV10's energies, in the same gap, has (0/−1) at 0.29 eV.", "These further numbers aren't settled. HSE06 has only a state at a charge of −1, and so no level."]}, "run_times": {"this_property": ["Our DFT code, r²SCAN single point, 2 runs (5 atoms): 3 s (64 k-points) and 4 s (338 k-points) on 4 vCPUs (AMD EPYC).", "Our DFT code, r²SCAN single point with band energies, 3 runs (5 atoms): from 6 s (147 k-points, bands at 3 k-points) to 7 s (147 k-points, bands at 88 k-points) on 4 vCPUs (AMD EPYC), summing to 19 s.", "Our DFT code, HSE06 single point with band energies (5 atoms, 100 k-points, bands at 4 k-points): 6.5 min on 16 vCPUs (AMD EPYC).", "Our DFT code, r²SCAN DFPT Γ-point phonons, permittivity and Born charges with their ground state (5 atoms, 338 k-points, further k-points of its own for the field's response): 79 s on 16 vCPUs (AMD EPYC).", "pydefect, finite-size charge corrections, 10 runs: 2 to 4 s each on 4 vCPUs, summing to 31 s.", "Its runs, timed or not, include those on the perfect crystal, and the semilocal search for the defect's structures."]}}